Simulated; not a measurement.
{"formula": "Mg2Ru5SiB2", "space_group": "P4/mbm", "property": "orbital make-up of the electronic states", "method": {"name": "r²SCAN, with Löwdin's projections of the states", "program": "our DFT code", "known_error": "In our tests on 61 crystals, our DFT code and VASP agreed within 0.05 eV on a centre and 1 point on a share nine times in ten, but another choice of orbitals often changes a share by 10 to 60% of itself, and typically moves a centre by 0.1 eV, or by 0.3 for an early metal's d and 0.7 for a metal's p."}, "notes": ["Our DFT code projects the states on free atoms' orbitals, made orthogonal by Löwdin's method, and our own script averages over energy, so counts and shares are approximate.", "A shell's centre is the mean energy of the middle 80% of its filled states, over all its element's atoms, and its marks are the means around their 10% and 90% points. Its count includes its share of the bonds, so a formally empty shell has one too.", "Energies are from the Fermi level, and states are counted down to −12 eV, or −17 for Si 3p and B 2p. A shell may have gaps between its marks, so its centre is a mean and needn't be a level. Weight in a distant band can pull a mark far out, and the centre too.", "Densities of states are of both spins, and are converged to about 5%, except beside narrow peaks and in dips. Those at the Fermi level are averaged over about 0.1 eV, so beside a steep edge they take in its tail.", "The rest of the states lies in shells that aren't named, such as most elements' outer s, or in no orbital, as between the atoms. Most metals' empty p shells aren't projected on, so their neighbours' counts and shares take in part of that weight."], "caution": "The crystal's structure or ground state is in some doubt; see the notes after the results.", "values": {"filled_shells": {"Ru 4d": {"electrons_per_atom": 7.5, "centre_eV": -2.53, "lower_mark_eV": -5.6, "upper_mark_eV": -0.5}, "Si 3p": {"electrons_per_atom": 2.7, "centre_eV": -4.22, "lower_mark_eV": -7.0, "upper_mark_eV": -1.3}, "B 2p": {"electrons_per_atom": 2.5, "centre_eV": -4.18, "lower_mark_eV": -6.1, "upper_mark_eV": -1.5}}, "states_at_the_fermi_level_per_eV_per_atom": 0.67, "mean_states_per_eV_per_atom_in_ranges_from_the_fermi_level": {"−1.5 to 0 eV": 0.96, "−0.3 to 0 eV": 0.78, "0 to 0.3 eV": 0.67, "0 to 1.5 eV": 0.35}, "shares_at_the_fermi_level_percent": {"Ru 4d": 83, "B 2p": 5, "Si 3p": 3, "the rest": 8}, "states_at_the_fermi_level_per_eV_per_atom_of_its_element": {"Ru 4d": 1.12, "Si 3p": 0.22, "B 2p": 0.18}}, "structure": {"cell": {"a": 9.24, "c": 2.913}, "sites": [["Mg", "4g", 0.1753, 0.6753, 0], ["Ru", "2c", 0, 0.5, 0.5], ["Ru", "8j", 0.0681, 0.2082, 0.5], ["Si", "2a", 0, 0, 0], ["B", "4g", 0.3735, 0.8735, 0]], "relaxed_in": "r²SCAN", "starting_structure": "a calculated one from the Alexandria database"}, "ground_state": {"method": "r²SCAN", "program": "our DFT code", "energy_above_hull_meV_per_atom": 32, "magnetic_order": "antiferromagnetic", "kind_of_order_is_decided_in_this_method": false}, "notes_on_the_results": {"notes": ["Within 1.5 eV of the Fermi level the density of states, per eV and atom and averaged over about 0.1 eV, is highest (1.25) at −0.90 eV. It stays above half of that from −2.93 to +0.23 eV, which reaches beyond those 1.5 eV. Within 1.5 eV of the Fermi level it is lowest (0.14) at +1.20 eV.", "The remaining notes are on the crystal's structure and ground state.", "The magnetic order is undecided, since the lowest states are too close to rank with confidence. DFT often gives a metal weak moments that the real one lacks, so this one's may not be real."]}, "run_times": {"this_property": ["Our DFT code, r²SCAN single point with density of states (40 atoms, 96 k-points, 539-point k-mesh for the density of states, spin-polarised): 3.7 min on 16 vCPUs (AMD EPYC)."]}}